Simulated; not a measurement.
{"defect": "a vacancy of O", "passivant": "F", "place": "5.4 Å into the amorphous HfO₂ from interface 1, amorphous InGaZn₄O₇ under amorphous HfO₂", "stack": "amorphous HfO₂ on amorphous InGaZn₄O₇", "series": ["the passivants of one O vacancy (at O96, a vacancy of O) in a stack of amorphous HfO₂ on amorphous InGaZn₄O₇, by the passivant", "F at the O vacancy of amorphous HfO₂ in a stack of amorphous HfO₂ on amorphous InGaZn₄O₇, by its depth at interface 1, amorphous InGaZn₄O₇ under amorphous HfO₂"], "model": "The clean cell has 263 atoms and is 11.0 × 11.0 Å in the plane. It repeats 14 Å of amorphous InGaZn₄O₇ and 12 Å of amorphous HfO₂, with no vacuum. The periodic stack has 14 Å of amorphous InGaZn₄O₇ and 12 Å of amorphous HfO₂, with two abrupt interfaces and no hydrogen. Both glasses were melted and quenched together, with walls to keep their cations from mixing, on the learned potential NEP89, and then annealed on the learned potential PET-MAD, while a restraint kept the layers from polarising along the normal. This one was chosen from 10 that r²SCAN relaxed, by their energies, gaps, built-in fields and odd coordinations. r²SCAN aged it by keeping whichever of 560 local disturbances lowered it, and relaxed its atoms and its period at a fixed area. It is one model of many possible local structures.", "method": "Plane-wave PAW DFT in our DFT code, with waves that fade out about a cutoff of 510 eV and end at 561, the one k-point (¼, ¼, ¼) and 0.01 eV of Gaussian smearing. The meta-GGA r²SCAN and the screened hybrid HSE06 each relaxed all the atoms, at a fixed lattice. The learned potential PET-MAD, which knows no charge, relaxed 34 starts of the bare defect and 42 with the passivant, and proposed their forms. Rough neutral single points, and then the relaxed states' orbitals, suggested which charges could be stable with the Fermi level between about -0.1 and 4.1 eV on HSE06's scale below. No charge past ±4 was tried, nor past ±2 in a cell that differs from the clean one only by an O atom or an added H. r²SCAN relaxed the likeliest forms, and any that were built by rule, with the charge +2, +1, 0 or −1 when bare and +1 or 0 with the passivant. In each charge that the bare defect or the passivated one held, it also relaxed any new form among the lowest two that another learned potential found from those forms and 32 or more distortions. For the bare and the passivated defect that search had two rounds, whose starts and forms are counted together, repeats included. The second had more and other distortions, and handed up to twice as many forms to r²SCAN. HSE06 relaxed the lowest of them, and further starts. Each charge's lowest state was then solved again with a free spin and a search for lower electronic states. A charge counts only if it stays at the defect, and its periodic images are removed by this study's own solution of Komsa and Pasquarello's model for layered dielectrics. The single points are only of the charges that HSE06 holds. So small a cell can't show a shallow level. A layer's band edges are calculated apart, in the same functional on a k-mesh, and lined up by the potential at its inner atoms. They are the bulk material's, and lack a thin layer's confinement, though a monolayer's are those of the lone sheet. A crystal's have r²SCAN's shift from spin–orbit coupling, which nothing else has, and a glass's lie in the tails of its bands. No energy has vibrations or temperature.", "known_errors": "Against 10 measured activation energies of H₂'s reaction with dangling bonds and of the H's loss, with zero-point terms, HSE06 was 0.35 eV off on average (16% of their size). That missed our marks, but beat predicting no change between like cases. The others' mean misses were: HISS 0.36 eV (17%), r²SCAN 0.39 eV (18%). At the Si and Ge of a channel, its barriers counted from H₂ in the gas were on average 0.33 eV too low (21%), and its energies to free an H atom 0.48 eV too high (18%). Some of the measured barriers count from H₂ dissolved in the oxide, which could move that first error by 0.1 eV (6%) either way. Those are all in Si, SiGe, SiC or SiO₂, and no other material's, passivant's or step's energy was checked. r²SCAN's anharmonic X–H stretches were on average 2.6% from 12 measured ones, some of them on free surfaces. That failed our check, as it did no better between like cases than predicting no change. Against 10 measured levels of dangling bonds at Si and SiC under SiO₂, HSE06 was 0.58 eV off on average (28% of the gap). That failed our check, as it did no better between like cases than predicting no change. On Si its +1/0 levels were on average 0.31 eV too low (28%), and its 0/−1 levels 0.13 eV too high (12%). On SiC those of a C adatom over a second-layer C, which may not be the measured centre, were 2.01 eV too high (62%). Against 46 measured levels of main-group defects in bulk crystals, placed in the middle of such stacks' channels, HSE06 gave a value for 43, and was 0.13 eV off on average (7% of the gap). That missed our marks, but beat predicting no change between like cases. Against 24 measured levels of transition metals placed likewise, HSE06 was 0.18 eV off on average (13% of the gap). That passed our check. Against 9 measured levels in insulators, which are less surely assigned, HSE06 gave a value for 7, and was 0.54 eV off on average (8% of the insulator's calculated gap), mostly too low. That missed our marks, but beat predicting no change between like cases. Against 36 measured valence offsets at insulators, HSE06 was 0.73 eV off on average (36% of their size), mostly too low. That missed our marks, but beat predicting no change between like cases. HSE06's isotropic hyperfine couplings were a median of 22% from 9 measured ones. That missed our marks, but beat predicting no change between like cases. A 4×4 k-mesh moved r²SCAN's formation energies of seven defects by up to 0.03 eV (about 1%) in a stack on Si that is 12 Å wide, and a Si vacancy's by 0.18 eV (about 5%) in one of 11 Å. The search for forms had one round unless the method says two, and it can miss a lower one, above all in a glass. After one round, a harder search put some charge over 0.1 eV lower in r²SCAN in 18 of 70 random defects, by 0.55 eV on average (19% of those formation energies) and up to 1.3. After two, a third round did so in 8 of 50 others, by 0.47 eV on average (23% of those formation energies) and up to 1.0. A state with fewer than two unpaired electrons had our DFT code's light search for lower electronic states, and its standard one lowered none of 180 such states. In 139 defects, VASP's r²SCAN levels on the same structures differed by 0.02 eV on average (0.8% of the first layer's HSE06 gap). In 73 cases drawn at random, a wider search from another seed found a passivated form over 0.1 eV lower in r²SCAN for 21, by up to 3.44 eV (74% of its binding energy). In 69 cases, VASP's r²SCAN binding energy on the same structures differed by 0.03 eV on average (0.5%).", "notes": ["The lone interstitial: In HSE06's charge −1 it brings the new bonds Zn59–O122, O139–Hf175, Hf158–F264, Hf159–F264 and Hf172–F264. Charge +1 is lower in part of the gap, with holes in a new bond between two of the stack's anions beside the F. At the valence edge only the ion is used, since such a glass can trap holes in that way by itself.", "Where a charge has rebonded, that goes into its binding and reaction energies too.", "In HSE06 the valence band of amorphous HfO₂ reaches into the gap of amorphous InGaZn₄O₇, to 0.14 eV, so a level or a Fermi level under that lies in that band.", "Bare: In HSE06's charge +2 every held start rebonded, so that the defect left the site at which it was made, or spread into the glass. A level to a charge that stayed includes that rearrangement, which needn't be undone when the carrier returns.", "Bare: No vacancy was annealed. An ionic glass can close up around an ionised one, so charge +2 may reach lower forms, which would raise its levels. In two bulk cells of amorphous IGZO, anneals gained 0.5 to 0.9 eV, though much of that may have been the glass's own ageing.", "Bare: The defect may have further levels in its own layer's wider gap, since a charge whose orbital lies in the bands of amorphous InGaZn₄O₇ can't be kept on it here.", "Bare: A level within about 1 eV of an edge of amorphous HfO₂ may be that of a carrier which the glass traps by itself, beside the defect.", "Bare: At a level outside the gap of amorphous InGaZn₄O₇, one of the two charges would in time give its carrier to those bands. It stays at the defect here, since this thin cell's gap is wider or its own atoms hold it.", "With the passivant: Other charges were tried only in r²SCAN, which gave none that HSE06 took up. This cell can't show a shallow level.", "With the passivant: The defect may have further levels in its own layer's wider gap, since a charge whose orbital lies in the bands of amorphous InGaZn₄O₇ can't be kept on it here."], "conventions": "Edges, levels and orbitals count from each functional's own valence edge of amorphous InGaZn₄O₇, where that layer comes nearest to the bare defect, though a lone interstitial inside that layer counts from the edge at its own place. A built-in field makes that edge vary with depth, which moves any energy that changes the charge. A binding energy is what it takes to remove the passivant, and a reaction energy is negative where passivation gives energy off. An energy at an edge or at mid-gap has the Fermi level there in amorphous InGaZn₄O₇, and each defect in its lowest held charge. Atoms keep their numbers in the clean stack, added ones follow those, and z runs across the layers. Each near atom is at its periodic image nearest the defect, so a bond may cross the cell's edge. An IAO charge is an atom's charge in our DFT code's intrinsic atomic orbitals.", "band_edges_eV": {"HSE06": {"amorphous InGaZn₄O₇": {"valence": 0.0, "conduction": 2.47}, "amorphous HfO₂": {"valence": 0.14, "conduction": 5.69}}, "HISS": {"amorphous InGaZn₄O₇": {"valence": 0.0, "conduction": 3.4}, "amorphous HfO₂": {"valence": 0.17, "conduction": 6.52}}, "TASK": {"amorphous InGaZn₄O₇": {"valence": 0.0, "conduction": 2.25}, "amorphous HfO₂": {"valence": -0.03, "conduction": 5.29}}, "r²SCAN": {"amorphous InGaZn₄O₇": {"valence": 0.0, "conduction": 1.32}, "amorphous HfO₂": {"valence": 0.02, "conduction": 4.46}}}, "binding_energy_eV": {"against a free F atom": {"with both in charge +1": {"HSE06": 7.11, "HISS": 7.33}, "at the valence edge": {"HSE06": 1.46, "HISS": 1.01, "r²SCAN": 2.74}, "at mid-gap": {"HSE06": 2.7, "HISS": 2.71, "r²SCAN": 3.4}, "at the conduction edge": {"HSE06": 3.93, "HISS": 4.4, "r²SCAN": 4.06}}, "against interstitial F, as found at one place 4.1 Å into the amorphous HfO₂": {"at the valence edge, with that as the fluoride ion": {"HSE06": 0.02, "r²SCAN": 0.12}, "at mid-gap, with that as the fluoride ion": {"HSE06": 0.02, "r²SCAN": 0.12}, "at the conduction edge, with that as the fluoride ion": {"HSE06": 0.02, "r²SCAN": 0.12}, "at mid-gap, with that in its lowest charge, which in HSE06 is +1": {"HSE06": -0.5, "r²SCAN": 0.12}}}, "reaction_energy_at_mid-gap_eV": {"exchanging atoms with F₂ molecules": {"HSE06": -1.92, "HISS": -2.06, "r²SCAN": -2.55}, "from HF, giving off 1/2 H₂": {"HSE06": 0.98, "HISS": 0.98, "r²SCAN": 0.27}}, "effect on the gap of amorphous InGaZn₄O₇": {"bare, it has the charge +2 across the gap, as a fixed charge or an ionised donor; with the passivant, it has the charge +1 across the gap, as a fixed charge or an ionised donor": ["HSE06", "HISS", "r²SCAN"]}, "lowest_held_charges_as_the_Fermi_level_rises_through_that_gap": {"bare": {"HSE06": ["+2"], "HISS": ["+2"], "TASK": ["+2"], "r²SCAN": ["+2"]}, "passivated": {"HSE06": ["+1"], "HISS": ["+1"], "r²SCAN": ["+1"]}}, "charge_transition_levels_eV": {"bare": {"+2/+1, which are never the lowest together in HSE06": {"HSE06": 5.64, "HISS": 6.32, "TASK": 5.01}, "+2/0": {"HSE06": 4.58, "HISS": 5.2, "TASK": 4.02}, "+1/0, which are never the lowest together in HSE06": {"HSE06": 3.52, "HISS": 4.08, "TASK": 3.04}}, "passivated": "No deep level was found."}, "agreement_of_the_functionals": {"spread_of_the_binding_energy_at_mid-gap": "0.70 eV, or 26% of HSE06's binding energy", "all_give_the_reaction_with_the_elements_one_sign": true, "all_give_one_effect_on_the_gap": true}, "bare_at_mid-gap_in_HSE06": [{"charge": "+2", "net_spin_moment_mu_B": 0, "atoms": [{"atom": "Hf165", "bonds_angstrom": {"O119": 2.021, "O227": 2.025, "O125": 2.038, "O112": 2.062, "O114": 2.148, "O82": 2.245}, "iao_charge": 1.52, "iao_charge_in_the_clean_stack": 1.54}, {"atom": "Hf176", "bonds_angstrom": {"O234": 1.998, "O199": 2.026, "O125": 2.054, "O80": 2.094, "O82": 2.279, "O185": 2.293}, "iao_charge": 1.55, "iao_charge_in_the_clean_stack": 1.56}, {"atom": "Hf149", "bonds_angstrom": {"O187": 1.968, "O219": 2.006, "O125": 2.081, "O114": 2.108, "O135": 2.257, "O262": 2.274}, "iao_charge": 1.61, "iao_charge_in_the_clean_stack": 1.6}, {"atom": "Ga9", "bonds_angstrom": {"O92": 1.826, "O122": 1.842, "O83": 1.845, "O91": 1.862}, "bond_angles_degrees": [99.7, 102.5, 105.7, 109.8, 111.1, 125.4], "iao_charge": 0.98, "iao_charge_in_the_clean_stack": 0.96}, {"atom": "O241", "bonds_angstrom": {"Zn32": 1.998, "Hf169": 2.062, "Hf167": 2.157}, "bond_angles_degrees": [96.7, 123.8, 137.5], "iao_charge": -0.95, "iao_charge_in_the_clean_stack": -0.92}, {"atom": "O70", "bonds_angstrom": {"Hf177": 2.024, "Hf151": 2.127, "Hf157": 2.207}, "bond_angles_degrees": [101.8, 105.6, 149.2], "iao_charge": -0.79, "iao_charge_in_the_clean_stack": -0.83}, {"atom": "Hf153", "bonds_angstrom": {"O194": 2.028, "O69": 2.028, "O184": 2.045, "O115": 2.065, "O224": 2.167, "O200": 2.223, "O94": 2.721}, "iao_charge": 1.52, "iao_charge_in_the_clean_stack": 1.52}, {"atom": "O125", "bonds_angstrom": {"Hf165": 2.038, "Hf176": 2.054, "Hf149": 2.081}, "bond_angles_degrees": [105.4, 108.4, 143.3], "iao_charge": -0.76, "iao_charge_in_the_clean_stack": -0.75}], "distances_across_the_defect_angstrom": {"Hf165–Hf149": 3.28, "Hf165–Hf176": 3.32, "Hf176–Hf149": 3.92}, "new_bonds_angstrom": {"O82–Hf176": 2.28, "O94–Hf153": 2.72, "O125–Hf149": 2.08, "O125–Hf165": 2.04, "Hf156–O185": 2.12, "Hf172–O250": 2.34}, "broken_bonds_angstrom": {"Ga9–O241": 2.82, "O70–Hf153": 3.1, "O125–Hf154": 4.5, "O125–Hf156": 3.69, "Hf150–O234": 3.27, "Hf169–O185": 4.1, "Hf172–O251": 3.13}, "largest_move_of_a_host_atom_angstrom": {"within 5 Å": 2.69, "beyond": 0.36}, "included_correction_for_periodic_images_eV": 0.12}], "passivated_in_HSE06": [{"charge": "+1", "net_spin_moment_mu_B": 0, "atoms": [{"atom": "F264", "bonds_angstrom": {"Hf165": 2.192, "Hf176": 2.207, "Hf149": 2.222}, "bond_angles_degrees": [103.3, 114.2, 131.5], "iao_charge": -0.48}], "new_bonds_angstrom": {"Hf149–F264": 2.22, "Hf165–F264": 2.19, "Hf176–F264": 2.21}, "largest_move_of_a_host_atom_angstrom": {"within 5 Å": 0.18, "beyond": 0.08}, "included_correction_for_periodic_images_eV": 0.04, "near_atoms_angstrom": {"F264": [0.0, 0.0, 0.0], "Hf165": [-1.0, 0.12, 1.95], "Hf176": [-1.25, 0.67, -1.69], "Hf149": [2.13, 0.37, 0.49], "O114": [1.07, 0.68, 2.25], "O262": [2.05, -1.43, -1.0], "O125": [-0.78, 2.47, -0.76], "O234": [-0.23, -0.7, -2.75], "O82": [-2.78, 0.27, 0.76], "O112": [-0.92, 2.15, 2.12], "O227": [0.08, -1.4, 2.83], "O80": [-2.64, -1.07, -1.51], "O239": [-0.74, -3.03, -1.31], "O185": [0.17, 1.83, -2.85], "O75": [-2.07, -2.35, 1.39], "O219": [3.11, 1.39, -0.9], "Hf170": [0.97, -2.56, -2.42]}}], "charges_tried_and_not_held_with_the_passivant": {"r²SCAN": {"0": "an electron lay in the stack's own empty states, wholly or in part"}}, "run_times": ["r²SCAN relaxation in our DFT code, 34 runs (262 to 264 atoms): 108 to 1,654 s each on 16 vCPUs (AMD EPYC, Intel Xeon).", "search of the defect's forms with the learned potential PET-MAD, 6 runs (262 to 264 atoms): 209 to 1,190 s each on 16 vCPUs (AMD EPYC, Intel Xeon).", "r²SCAN single point with a search for lower states in our DFT code, 10 runs (262 to 264 atoms): 173 to 1,568 s each on 32 vCPUs (AMD EPYC).", "r²SCAN rough single points on the proposed forms in our DFT code, 12 runs (262 to 264 atoms): 44 to 342 s each on 16 vCPUs (AMD EPYC, Intel Xeon).", "relaxations with a learned potential, and not DFT, 12 runs (262 to 264 atoms): 8 to 22 s each on one shared H100.", "HSE06 relaxation in our DFT code, 8 runs (262 to 264 atoms): 21 to 69 s each on one H200.", "HSE06 single point with a search for lower states in our DFT code (263 atoms): 1,211 s on 32 vCPUs (AMD EPYC).", "HSE06 single point with a search for lower states in our DFT code, 7 runs (262 to 264 atoms): 58 to 74 s each on one H200.", "HISS single point with a search for lower states in our DFT code, 4 runs (262 to 263 atoms): 80 to 103 s each on one H200.", "HISS single point with a search for lower states in our DFT code (263 atoms): 1,617 s on 32 vCPUs (AMD EPYC).", "TASK single point with a search for lower states in our DFT code, 4 runs (262 to 263 atoms): 174 to 587 s each on 32 vCPUs (AMD EPYC, Intel Xeon).", "HSE06 relaxation in our DFT code (264 atoms): 795 s on 32 vCPUs (AMD EPYC)."]}